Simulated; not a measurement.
{"formula": "C13H11ClN2O2", "space_group": "P-1", "property": "band gap", "method": {"name": "HSE06, without phonons or spin–orbit coupling, but for the values that name the coupling", "program": "dft", "known_error": "In our tests on crystals of molecules or rare-gas atoms, HSE06's gap was 2 to 4.6 eV narrower than our G₀W₀'s and 3.8 narrower than one measured band gap, though 0.3 above one edge of absorption."}, "notes": ["HSE06's band edges were sought on its k-mesh, at points where the ground state's bands lie at or near their edges, and where its own levels pointed to a narrower gap. So a place that symmetry doesn't fix is usually taken from those bands, and is only rough.", "Coordinates of k are in the reciprocal axes of the conventional cell."], "values": {"band_gap_eV": 4.2, "gap_type": "indirect", "valence_top_at": "zone-boundary point k = (0.5, 0, 0)", "conduction_bottom_at": "near k = (−0.26, 0.59, 0.06)", "least_direct_gap_eV": 4.24, "least_direct_gap_at": "near k = (0.3, 0.12, 0.25)", "band_gap_with_spin_orbit_eV": 4.2}, "structure": {"cell": {"a": 4.857, "b": 9.79, "c": 12.407, "alpha": 104.82, "beta": 95.93, "gamma": 99.66}, "sites": [["C", "2i", 0.0144, 0.0459, 0.3591], ["C", "2i", 0.098, 0.3981, 0.7699], ["C", "2i", 0.1175, 0.3619, 0.9554], ["C", "2i", 0.155, 0.7305, 0.0818], ["C", "2i", 0.1612, 0.693, 0.2673], ["C", "2i", 0.1749, 0.8566, 0.6659], ["C", "2i", 0.2607, 0.7538, 0.5814], ["C", "2i", 0.2893, 0.7552, 0.189], ["C", "2i", 0.287, 0.8676, 0.7772], ["C", "2i", 0.3125, 0.7253, 0.3832], ["C", "2i", 0.4525, 0.6719, 0.6083], ["C", "2i", 0.4761, 0.7864, 0.8056], ["C", "2i", 0.4392, 0.3116, 0.2804], ["H", "2i", 0.0567, 0.2646, 0.5527], ["H", "2i", 0.1102, 0.0627, 0.6539], ["H", "2i", 0.171, 0.037, 0.302], ["H", "2i", 0.1258, 0.0828, 0.4451], ["H", "2i", 0.2092, 0.4544, 0.7176], ["H", "2i", 0.2469, 0.7808, 0.0221], ["H", "2i", 0.2886, 0.3742, 0.2588], ["H", "2i", 0.4218, 0.4953, 0.9035], ["H", "2i", 0.4962, 0.8253, 0.2165], ["H", "2i", 0.4408, 0.2004, 0.1074], ["H", "2i", 0.5196, 0.5976, 0.5406], ["O", "2i", 0.2566, 0.3894, 0.0514], ["O", "2i", 0.4263, 0.2517, 0.599], ["N", "2i", 0.1504, 0.7315, 0.4667], ["N", "2i", 0.2265, 0.4244, 0.8763], ["Cl", "2i", 0.1869, 0.9904, 0.8871]], "relaxed_in": "r²SCAN+rVV10", "starting_structure": "a measured one from the Crystallography Open Database"}, "ground_state": {"method": "r²SCAN+rVV10", "program": "dft", "energy_above_hull_meV_per_atom": 221, "band_gap_eV": 3.38, "magnetic_order": "none"}, "notes_on_the_results": {"notes": ["Spin–orbit coupling doesn't change the gap in r²SCAN on this structure, and so is taken not to change HSE06's.", "The remaining notes are on the crystal's structure and ground state.", "Its volume ends 7% smaller than in the measured structure from which it began. The calculation leaves out thermal and zero-point expansion."]}, "run_times": {"this_property": ["HSE06 single point with band energies (58 atoms, 12 k-points, bands at 6 k-points): 26 s on 16 vCPUs (AMD EPYC).", "r²SCAN single point, 2 runs (58 atoms): 13 s (20 k-points) and 25 s (84 k-points) on 16 vCPUs (Intel Xeon).", "r²SCAN single point with band energies, 2 runs (58 atoms, 20 k-points): 21 s (bands at 102 k-points) and 34 s (bands at 52 k-points) on 16 vCPUs (Intel Xeon).", "r²SCAN+SOC single point with band energies (58 atoms, 20 k-points, with a search for the band edges over many further k-points): 34 s on 16 vCPUs (Intel Xeon).", "Together these used 41 vCPU-minutes.", "Of these, the runs added for a study of the band edges with spin–orbit coupling (methods run: r²SCAN, r²SCAN+SOC) used 34 vCPU-minutes.", "A calculation may also rest on runs that weren't added for it."]}}